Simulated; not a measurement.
{"fragment": "SiH2Cl", "formula": "SiH2Cl", "covered_by": "(Cp)*, 6 in the cell, or 4.0 a nm²", "abbreviations": {"Cp": "cyclopentadienyl, C5H5"}, "face": "CoSi₂(111)", "about": "Part of a network of reactions for the thermal atomic layer deposition of CoSi2 on itself. The slab was cut from the crystal at rev-vdW-DF2's lattice (a = 5.349 Å), and is 10.7 Å thick, with its lowest 50% of atoms held and Si outermost. In rev-vdW-DF2 it had the lowest surface energy of 18 endings of 9 low-index faces that aren't polar, each in its smallest cell, at chemical potentials midway between those of the film's equilibria with its two neighbouring solids. In rev-vdW-DF2's tests of this slab with Cl, CO and an adatom, a finer k-mesh than the energies' moved an energy of adsorption by up to 0.02 eV (1.6%), a wider cell (where the site was the same) by 0.01 eV (1.2%), and more held layers by 0.09 eV (7.5%), where the percentages are of those energies' mean size.", "method": "Plane-wave PAW DFT in our DFT code. rev-vdW-DF2 made the structures and vibrations, from starts that learned potentials proposed, and r²SCAN+rVV10, optB88-vdW and RPBE are single points on those structures. optB88-vdW is close kin to rev-vdW-DF2, so their agreement shows little. RPBE has no dispersion, so it binds large fragments too weakly, to the slab and to each other. A star marks what is adsorbed. Energies are electronic, with no zero-point energy unless they say so. PET-MAD ran with D3 dispersion. The slab is Co48Si96, with its lowest 72 atoms held, in a cell of 1.49 nm² by 30 Å, with a dipole correction. Its k-mesh is 2×2 shifted for structures and 3×3 shifted for energies, which are extrapolated from a Gaussian smearing of 0.2 eV. Each energy had a search for lower electronic states. rev-vdW-DF2's also tested for a magnet, and the other methods have spin only where it found one. In a bond or a structure the slab's atoms are marked (s) and the layer's (l), and z is from the slab's highest atom under the layer alone. Atoms count as bonded within 1.22 times the sum of their covalent radii plus 0.1 Å, and hollows of different stacking aren't told apart. Wavenumbers are with the slab held still, so by the reduced mass the stretch of a bond to one of its atoms is too low, by up to about half where that atom is much the lighter. The layer is held still too, so the stretch of a heavy atom's bond to one of its light atoms can be several times too low. The layer's copies are spectators, and whatever the equation names is added to them. Every structure has that same count, which stay whole on the slab but are arranged anew, and its energy is taken against the layer alone, as its own search arranged it, which needn't be the lowest way. What is added can squeeze the spectators into the rest of a small cell, which can cost more than on a wide face at this coverage. Only a metal atom that is added, bare or in a complex, may bond to spectators, and not if one of its ligands is their like. Any other bond to one counts as another species, and so as another step. Whether such a layer would form, or last at a process's temperature, isn't tested here.", "the_layer_alone_in_rev-vdW-DF2": {"copies_by_their_bonds": {"C to 1 Si": 3, "C to 1 Co; C to 1 Si (×2)": 1, "C to 1 Co; C to 1 Co and 1 Si; C to 1 Si": 1, "C to 1 Co and 1 Si (×4); C to 1 Si": 1}}, "known_errors": ["Against 9 binding energies of H, O and small molecules on Ru, Rh and Ir, derived from measurements, the mean absolute error was 0.33 eV (29% of the mean size) in rev-vdW-DF2, 0.49 (43%) in r²SCAN+rVV10, 0.33 (29%) in optB88-vdW and 0.29 (25%) in RPBE. In rev-vdW-DF2, all of them were too strong. RPBE's error is mostly that of NH₃ and two alkanes, which it binds too weakly or not at all. In rev-vdW-DF2, 7 differences between them of over 0.2 eV (0.61 on average) were 25% off, and 100% had the right sign. So rev-vdW-DF2 missed our pass mark (0.2 eV and 25%, with differences under 50% off and 85% right in sign). Trends between faces are barely tested. No measured case had a halogen, a precursor or a large ligand, or was on Mo or a compound.", "That check is of clean faces. Among spectators only two values were checked, water's binding among O on Ru and CO's barrier to burning among O on Rh (with 0.44 of a layer, against the measured 0.5), and the mean absolute error was 0.18 eV (20% of the mean size) in rev-vdW-DF2, 0.33 (37%) in r²SCAN+rVV10, 0.18 (21%) in optB88-vdW and 0.27 (30%) in RPBE. These are too few for a pass.", "A lower arrangement may exist. A fragment that is no step's reactant has seldom had such a start.", "Of 161 random states and tops on covered faces, a search twice as long from another seed found one lower by over 0.1 eV for 29 (18%), by 1.12 eV at most, and only a higher one for 25. It found one for 1 of the 2 that had none.", "In 14 random cases with no spin in the narrower cells, VASP's r²SCAN+rVV10 gave the saddles' heights over their two ends within 0.008 eV of this program's on average (1.0% of their mean size), and 0.04 eV at worst."], "search": "The learned potential PET-MAD relaxed 56 starts, and then 48 changes to the lowest. Some were set aside, as a spectator rose out of contact with the slab (6 starts); it bonded to a spectator (4 starts). Another learned potential relaxed the lowest again. DFT relaxed 5 of the proposed structures.", "reaction": "SiH4(g) + HCl(g) → SiH2Cl* + 1.5 H2(g)", "its_energy_eV": {"covered": {"rev-vdW-DF2": -1.3, "r²SCAN+rVV10": -1.36, "optB88-vdW": -1.39, "RPBE": 0.36, "range": "1.75 eV, 159% of their mean size (0.09 eV without RPBE)", "signs": "differ, but only by RPBE's"}, "clean": {"rev-vdW-DF2": -1.74, "r²SCAN+rVV10": -1.89, "optB88-vdW": -1.72, "RPBE": -1.1}}, "rise_from_the_clean_face_eV": {"rev-vdW-DF2": 0.45, "r²SCAN+rVV10": 0.53, "optB88-vdW": 0.33, "RPBE": 1.46, "range": "1.13 eV, 163% of their mean size (0.20 eV without RPBE)", "signs": "agree"}, "in_rev-vdW-DF2": {"bonded": "Si to 1 Co and 1 Si; H to 1 Co", "bonded_on_the_clean_face": "Si to 1 Co and 1 Si", "bonds_to_the_slab_Å": {"Si1–Si(s)": [2.27], "Si1–Co(s)": [2.31], "H2–Co(s)": [1.58]}, "own_bonds_Å": {"Si1–H2": 1.71, "Si1–H3": 1.48, "Si1–Cl4": 2.12}, "bader_charge_e": -0.29, "bader_charges_e": {"Si1": 1.51, "H2": -0.44, "H3": -0.64, "Cl4": -0.73}, "work_function_eV": {"the_layer_alone": 4.06, "with_it": 4.21}, "wavenumbers_cm-1": "90 120 139 263 298 484 508 618 790 1005 1625 2258", "to_the_nearest_spectators_Å": ["H3–H(l) 1.94", "Cl4–H(l) 2.50", "Si1–H(l) 2.52"], "structure_Å": "Si1 0.00 0.00 1.48; H2 1.44 0.81 1.03; H3 0.10 -1.46 1.65; Cl4 -0.03 0.50 3.54; Co(s) 1.06 0.58 -0.49; Si(s) -1.40 0.60 -0.20; H(l) -0.02 -3.35 2.08; H(l) 2.14 1.67 3.13; H(l) -2.41 -0.07 2.21"}, "notes": ["Some of the clean face's values are from a cell of another width."], "notes_on_the_results": {"doubts": ["SiH2Cl*, with the layer, moves an atom of the slab by about 0.82 Å, so it doesn't simply lie on the face as that was cut."]}, "run_times": ["a search for a fragment's layers with the learned potential PET-MAD (244 atoms): 6,794 s on 16 vCPUs (AMD EPYC).", "anneals by molecular dynamics, and relaxations with a learned potential, and not DFT (204 atoms): 115 s on one shared H100.", "relaxations with a learned potential, and not DFT, 2 runs (204 to 208 atoms): 2 to 3 s each on one shared H100.", "rev-vdW-DF2 relaxation of a slab in our DFT code, 10 runs (204 to 208 atoms): 155 to 638 s each on 16 vCPUs (AMD EPYC, Intel Xeon).", "rev-vdW-DF2 single point on a slab in our DFT code, with a search for lower electronic states, 2 runs (204 to 208 atoms): 369 to 407 s each on 32 vCPUs (AMD EPYC).", "a search for a fragment's poses with the learned potential PET-MAD (148 atoms): 325 s on 16 vCPUs (AMD EPYC).", "a search for a fragment's poses among spectators with the learned potential PET-MAD (208 atoms): 1,471 s on 16 vCPUs (AMD EPYC).", "r²SCAN+rVV10 single point on a slab in our DFT code, with a search for lower electronic states, 2 runs (204 to 208 atoms): 197 to 213 s each on 32 vCPUs (AMD EPYC).", "optB88-vdW single point on a slab in our DFT code, with a search for lower electronic states, 2 runs (204 to 208 atoms): 67 to 70 s each on 32 vCPUs (AMD EPYC).", "RPBE single point on a slab in our DFT code, with a search for lower electronic states, 2 runs (204 to 208 atoms): 48 to 59 s each on 32 vCPUs (AMD EPYC).", "rev-vdW-DF2 single point on a slab in our DFT code, with a search for lower electronic states (204 atoms): 80 s on 16 vCPUs (AMD EPYC).", "rev-vdW-DF2 force constants of an adsorbate by finite differences in our DFT code (208 atoms): 2,132 s on 16 vCPUs (Intel Xeon)."]}